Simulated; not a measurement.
{"property": "formation energy and charge levels of a defect in a 2D semiconductor or insulator", "host": "monolayer SnS₂ (1T)", "formula": "SnS2", "defect": "Nb on a site of S", "symbol": "Nb_S", "series": ["Atoms on a site of S, in monolayer SnS₂, with what is put in changing", "Monolayers with Nb on the site of an anion, with the host changing"], "method": "Plane-wave PAW DFT in our DFT code, on a free-standing monolayer that repeats only in its plane, with no symmetry and no vibrations. r²SCAN+rVV10 made 104 rough relaxations in a cell of 36 sites at one k-point, from different sites, remade bonds, random moves and net spins, and from the lowest neutral shapes among 120 relaxations in a learned potential. The search had no starts from the learned potential PET-MAD. In 3,051 other cases its starts gave a neutral form over 0.1 eV (4% of a typical gap) below the other first starts' in 1.0%, and such a form of another defect in 2.4%. That test covered only neutral states. r²SCAN+rVV10 relaxed the lowest few at each charge in the main cell of 108 sites at Γ, and HSE06, which has no dispersion here, relaxed the lowest few of those, and each charge's shape at the next. r²SCAN+rVV10 also tried HSE06's lowest. rev-vdW-DF2 relaxed only r²SCAN+rVV10's lowest, or failing that HSE06's. Each of these three functionals has its own lattice, which is held. Forces were brought under 0.025 eV/Å. The charges from −2 to +2 were tried. The screened hybrid is a single point on HSE06's structure. It is r²SCAN with a share of exact exchange that follows the sheet's calculated screening, from 13% at short range to 100% at long range. Spin–orbit coupling is only in the values that name it, which are single points with any moment along the normal. Each listed charge's lowest state in the main cell was tested by our DFT code's search for lower electronic states. A charged cell is corrected to a lone defect by our own form of the dielectric-slab correction (after Komsa and others, Phys. Rev. X 4, 031044), with r²SCAN+rVV10's static polarisabilities and the far atoms' potentials.", "lab_check_and_known_error": "This kind missed its lab check for levels, sites and ionisation energies, and passed it for the type of doping. The levels were measured by tunnelling in Mo and W dichalcogenides on substrates, while these sheets are free, and are themselves uncertain by 0.1 to 0.35 eV. With spin–orbit shifts added, HSE06's one-electron levels missed 21 measured depths by 0.30 eV on average (14% of the gap, against a mark of 10%), mostly by being shallower, and ordered 87% of clearly different pairs rightly. Its charge transition levels missed 12 by 0.29 eV (15%), the screened hybrid's by 0.27 (14%), and both ordered only 55% rightly. HSE06 had the measured type of doping in 24 of 26 cases, and the site, shape or spin in 10 of 14, some of them measured on thicker crystals, and two hosts' ionisation energies missed by 3% on average. Before doubtful measurements were set aside those were 25 of 29, 10 of 15 and, for three hosts, 6%. No formation energy was checked against a measurement. In r²SCAN+rVV10, and mostly in Mo and W dichalcogenides, a cell about twice as large moved formation energies and levels by 0.02 eV on average (under 1% of the mean energy or gap), though a shallow carrier's can move by 0.2. In that functional VASP repeated 49 formation energies to 0.02 eV on average (0.7% of their mean size), and 99 levels to under 0.01 eV (0.3% of the gap). In 59 cases from across this kind, a search with three times the starts found an HSE06 state that was over 0.1 eV lower (4% of a typical gap) at 10 of 195 charges, by up to 0.85 eV, though at none in a Mo or W dichalcogenide.", "definitions": "A defect counts as named while its guests stay near their sites and no other atom leaves its own by most of a bond. Other defects of the same atoms, such as swaps, weren't searched in full. Charge transition levels are thermodynamic, between the lowest shapes and spins found at each charge, and include the weakly screened energy of charging a sheet in vacuum. Of the band gaps, only the screened hybrid's and G₀W₀'s have that energy too, so a level just beyond another method's edge (a negative depth) can be inside a free sheet's gap. The screened hybrid's depths can be a few tenths of an eV too large, as its gap is mostly wider than G₀W₀'s and lacks spin–orbit coupling. A substrate or a dielectric would narrow the gap, and make donors and acceptors shallower. A carrier spreads over the cell if its mean weight on the outer half of the atoms is over 60% of that on all. A charge that is only such a carrier isn't counted, and a method that doesn't hold a charge has no value for its levels. A defect that is positive at mid-gap acts as a donor, and one that is negative as an acceptor, while a neutral one may still be a deep trap. There two charges are given where a level lies within 0.1 eV, and a neutral defect's spread carrier counts as given up. The screening length is 2π times the in-plane polarisability. One-electron levels are Kohn–Sham eigenvalues above that method's valence band, aligned by the far atoms with no charge correction. They're among the ten bands on either side of the last filled one, less those that spread over the cell. Without spin or spin–orbit coupling each holds two electrons. HSE06's solid reservoirs have r²SCAN+rVV10's cells, which are scaled to its own minimum unless they hold layers, chains or molecules. In a limit that is rich in one of the host's elements, the monolayer sets the other's, and no further compound is considered. A method in which the monolayer is unstable against its elements has no such limits. Heights count from the bent sheet, and nearest atoms are in Å from the defect's middle, with z along the normal. Moments are Hirshfeld's. A small v is a vacancy.", "notes": ["In HSE06 and r²SCAN+rVV10 neutral Nb_S is metastable, since the same atoms are lower as another defect, which is described at the end. No barrier between them was calculated, and no other neutral value is of that form.", "Nb_S(+2) fits the model of its charge poorly, so its correction is less sure.", "Nb_S(+2) ended with other moments in rev-vdW-DF2 than it started with.", "Nb_S(0) is counted, in r²SCAN+rVV10 and the runs that start from it, with another shape. There: One Nb lies 0.23 Å outwards and 1.33 Å sideways from a site of S, with 2 S at 2.37 Å and 3 Sn at 2.72 and 3.14 (×2) Å. Of the host's atoms, these have drawn apart: S–Sn from 2.57 to 3.18 Å (×2). The sheet bends by 0.3 Å across the cell.", "Nb_S(-2) is counted, in r²SCAN+rVV10 and the runs that start from it, with a net spin of 1 μB.", "Nb_S(-2) has another spin within 0.05 eV in HSE06, so its spin is undecided.", "At the charge +1 the atoms ended as another defect than HSE06's, or didn't settle, in rev-vdW-DF2, so those values are left out.", "The charge +3 wasn't tried, and may be stable too."], "host_values": {"lattice_constants_Å": {"HSE06": [3.66], "r²SCAN+rVV10": [3.655], "rev-vdW-DF2": [3.683]}, "bonds_in_HSE06_Å": {"Sn–S": [2.56]}, "band_gap_eV": {"HSE06": 2.52, "screened hybrid": 3.58, "r²SCAN+rVV10": 1.95, "rev-vdW-DF2": 1.48, "r²SCAN+rVV10 with spin–orbit coupling": 1.96, "G₀W₀ from r²SCAN, on HSE06's structure": 3.38}, "valence_band_from_the_vacuum_eV": {"HSE06": -7.44, "screened hybrid": -8.03, "r²SCAN+rVV10": -7.11, "rev-vdW-DF2": -6.95, "r²SCAN+rVV10 with spin–orbit coupling": -7.11}, "static_screening_length_in_r²SCAN+rVV10_Å": 46.2, "carriers_trapped_by_the_perfect_sheet": {"about": "In the same cells and methods, the sheet with no defect was searched for a pair of holes or of electrons that traps itself, from joined atoms and broken bonds, and in HSE06 for a single carrier, from a few distortions. A positive depth means that they are lower trapped than in the band, and a negative one that the state is metastable. No barrier to trapping was calculated, and none of this was checked against a measurement.", "states": [{"carriers": "two holes", "structure_in_HSE06": "Of the host's atoms, these have drawn together: S–S from 3.66 to 2.11 Å. Of the host's atoms, these have drawn apart: S–Sn from 2.56 to 3.73 Å and S–Sn from 2.56 to 3.74 Å. The sheet bends by 0.2 Å across the cell.", "transition": "(+2/0)", "above_the_valence_band_eV": {"HSE06": 0.08, "screened hybrid": 0.51, "r²SCAN+rVV10": -0.37}}]}, "formation_energy_eV_per_formula_unit": {"HSE06": -1.36, "r²SCAN+rVV10": -1.38, "rev-vdW-DF2": -1.11}}, "formation_energy_when_neutral_eV": {"caution": "Some of these results are doubtful; see the notes after them.", "from bcc Nb and α-S": {"HSE06": 2.91, "r²SCAN+rVV10": 3.24, "rev-vdW-DF2": 2.72}, "on the two limits": "They are lower bounds, since a guest's own compounds with the host's elements may form first, which can raise them by several eV.", "Sn-rich, with Nb from bcc Nb": {"HSE06": 2.24, "r²SCAN+rVV10": 2.55, "rev-vdW-DF2": 2.17}, "S-rich, with Nb from bcc Nb": {"HSE06": 2.91, "r²SCAN+rVV10": 3.24, "rev-vdW-DF2": 2.72}, "notes_on_the_results": {"caution": ["At the charge 0, r²SCAN+rVV10 has another shape or spin than HSE06, and rev-vdW-DF2 starts from that. At the charge 0 the same atoms were 2.5 eV lower as another defect, in HSE06, which isn't counted."]}}, "charge_with_the_Fermi_level_at_mid_gap": {"HSE06": "+1", "screened hybrid": "+1", "r²SCAN+rVV10": "+1"}, "charges_stable_within_the_gap": {"HSE06": [2, 1, 0, -1], "screened hybrid": [2, 1, 0, -1]}, "charge_transition_levels": [{"transition": "(+2/+1)", "caution": "Some of these results are doubtful; see the notes after them.", "from_the_vacuum_eV": {"HSE06": -6.5, "screened hybrid": -6.66, "r²SCAN+rVV10": -6.61, "r²SCAN+rVV10 with spin–orbit coupling": -6.61}, "above_the_valence_band_eV": {"HSE06": 0.94, "screened hybrid": 1.37, "r²SCAN+rVV10": 0.5, "r²SCAN+rVV10 with spin–orbit coupling": 0.5}, "below_the_conduction_band_eV": {"HSE06": 1.58, "screened hybrid": 2.21, "r²SCAN+rVV10": 1.45, "r²SCAN+rVV10 with spin–orbit coupling": 1.45}, "notes_on_the_results": {"caution": ["At the charge +2 the same atoms were 0.3 eV lower as another defect, in r²SCAN+rVV10's rough search, which isn't counted."]}}, {"transition": "(+1/0)", "caution": "Some of these results are doubtful; see the notes after them.", "from_the_vacuum_eV": {"HSE06": -5.73, "screened hybrid": -5.82, "r²SCAN+rVV10": -5.96, "r²SCAN+rVV10 with spin–orbit coupling": -5.96}, "above_the_valence_band_eV": {"HSE06": 1.72, "screened hybrid": 2.21, "r²SCAN+rVV10": 1.15, "r²SCAN+rVV10 with spin–orbit coupling": 1.15}, "below_the_conduction_band_eV": {"HSE06": 0.81, "screened hybrid": 1.38, "r²SCAN+rVV10": 0.8, "r²SCAN+rVV10 with spin–orbit coupling": 0.8}, "notes_on_the_results": {"caution": ["At the charge 0, r²SCAN+rVV10 has another shape or spin than HSE06, and rev-vdW-DF2 starts from that. At the charge 0 the same atoms were 2.5 eV lower as another defect, in HSE06, which isn't counted."]}}, {"transition": "(0/-1)", "caution": "Some of these results are doubtful; see the notes after them.", "from_the_vacuum_eV": {"HSE06": -5.14, "screened hybrid": -5.24, "r²SCAN+rVV10": -5.19, "rev-vdW-DF2": -5.3, "r²SCAN+rVV10 with spin–orbit coupling": -5.19}, "above_the_valence_band_eV": {"HSE06": 2.3, "screened hybrid": 2.79, "r²SCAN+rVV10": 1.92, "rev-vdW-DF2": 1.65, "r²SCAN+rVV10 with spin–orbit coupling": 1.92}, "below_the_conduction_band_eV": {"HSE06": 0.22, "screened hybrid": 0.8, "r²SCAN+rVV10": 0.03, "rev-vdW-DF2": -0.16, "r²SCAN+rVV10 with spin–orbit coupling": 0.04}, "notes_on_the_results": {"caution": ["At the charge 0, r²SCAN+rVV10 has another shape or spin than HSE06, and rev-vdW-DF2 starts from that. At the charge 0 the same atoms were 2.5 eV lower as another defect, in HSE06, which isn't counted. At the charge -1 the same atoms were 1.7 eV lower as another defect, in r²SCAN+rVV10's rough search, which isn't counted."]}}, {"transition": "(-1/-2)", "caution": "Some of these results are doubtful; see the notes after them.", "from_the_vacuum_eV": {"HSE06": -4.2, "screened hybrid": -4.25, "r²SCAN+rVV10": -4.34, "rev-vdW-DF2": -4.68, "r²SCAN+rVV10 with spin–orbit coupling": -4.33}, "above_the_valence_band_eV": {"HSE06": 3.25, "screened hybrid": 3.77, "r²SCAN+rVV10": 2.78, "rev-vdW-DF2": 2.26, "r²SCAN+rVV10 with spin–orbit coupling": 2.78}, "below_the_conduction_band_eV": {"HSE06": -0.72, "screened hybrid": -0.19, "r²SCAN+rVV10": -0.82, "rev-vdW-DF2": -0.78, "r²SCAN+rVV10 with spin–orbit coupling": -0.82}, "notes_on_the_results": {"caution": ["At the charge -2, r²SCAN+rVV10 has another shape or spin than HSE06, and rev-vdW-DF2 starts from that. At the charge -1 the same atoms were 1.7 eV lower as another defect, in r²SCAN+rVV10's rough search, which isn't counted. At the charge -2 the same atoms were 1.6 eV lower as another defect, in r²SCAN+rVV10's rough search, which isn't counted."]}}], "agreement_of_the_methods": "HSE06, r²SCAN+rVV10 and rev-vdW-DF2 agree on the sign of the formation energy from the elements, and span 0.52 eV, or 16% of the largest. HSE06, screened hybrid and r²SCAN+rVV10 agree on its charge at mid-gap. From the vacuum, the 3 functionals' (+2/+1) levels span 0.16 eV, or 6% of HSE06's gap. From the vacuum, the 3 functionals' (+1/0) levels span 0.23 eV, or 9% of HSE06's gap. From the vacuum, the 4 functionals' (0/-1) levels span 0.16 eV, or 6% of HSE06's gap. From the vacuum, the 4 functionals' (-1/-2) levels span 0.48 eV, or 19% of HSE06's gap.", "states": [{"charge": 2, "method": "HSE06", "net_spin_μB": 1, "structure": "One Sn lies 1.71 Å along the normal and 0.75 Å sideways from a site of Sn, with 4 S at 2.35, 2.39 (×2) and 2.51 Å and 1 Nb at 3.16 Å. From it, that site's other neighbours are 1 S at 4.07 Å. One S lies 0.87 Å outwards and 0.61 Å sideways from a site of S, with 2 Sn at 2.35 and 2.59 Å. From it, that site's other neighbours are 1 Sn at 3.31 Å. One Nb lies 0.68 Å along the normal and 1.25 Å sideways from a site of Sn, with 4 S at 2.34, 2.52 and 2.57 (×2) Å and 4 Sn at 2.76, 3.16, 3.24 and 3.39 Å. A site of S is empty, and around it Sn–Sn is 3.30 Å, against 3.66 Å in the perfect sheet. Around a taken site of Sn, S–S has closed from 3.66 to 3.19 Å. Of the host's atoms, these have drawn apart: S–Sn from 2.56 to 3.04 Å, S–Sn from 2.56 to 3.07 Å, S–Sn from 2.56 to 3.42 Å and S–Sn from 2.56 to 3.53 Å. The sheet bends by 0.3 Å across the cell.", "largest_moments_μB": ["Nb 0.81"], "Bader_charges_e": ["Sn +1.57", "S -0.76", "Nb +1.51"], "one_electron_levels_in_the_gap_eV": {"HSE06": ["0.35: up, filled, 59% on S, 23% on Nb, 18% on Sn", "0.44: up, filled, 70% on S, 20% on Sn, 10% on Nb", "1.01: up, filled, 48% on Nb, 43% on S, 9% on Sn", "2.36: up, empty, 57% on S, 27% on Sn, 15% on Nb", "0.44: down, filled, 70% on S, 22% on Sn, 9% on Nb", "0.55: down, filled, 60% on S, 22% on Sn, 17% on Nb", "2.41: down, empty, 63% on S, 33% on Sn"], "r²SCAN+rVV10 with spin–orbit coupling": ["0.21: filled", "0.34: filled", "0.39 (×2): filled", "0.96: filled", "1.66: empty", "1.76: empty", "1.82: empty", "1.86: empty"]}, "charge_correction_eV": 2.47, "nearest_atoms": ["Sn -1.07 0.42 -1.95", "S -0.77 -1.82 -2.56", "Nb 0.83 0.87 0.54", "S -1.55 -0.10 0.46", "Sn -2.19 -2.50 -0.51", "S 1.07 1.47 -1.71", "S -2.73 2.12 -2.17", "S -0.56 2.81 1.31", "Sn 1.49 -2.23 -0.17", "S 2.57 2.46 1.56", "Sn 3.47 0.42 -0.16", "S -0.52 -3.39 1.14", "S -2.31 -4.69 -1.71", "Sn 1.31 4.22 0.48", "S -4.14 -1.28 -1.72", "S 1.44 -4.39 -1.56", "Sn -4.30 0.88 -0.50", "S 3.26 -3.37 1.31", "Sn -2.28 4.01 -0.19", "S 5.18 -0.38 1.43"], "next_states_found": [{"higher_by_eV": {"HSE06": 0.27}, "net_spin_μB": 1, "structure": "One S lies 0.06 Å beyond the sheet's outer plane of atoms, in a hollow, with 2 Sn at 2.46 and 2.68 Å and 1 Nb at 2.47 Å. One Nb lies 0.45 Å beyond the sheet's outer plane of atoms, in a hollow, with 3 S at 2.31, 2.36 and 2.47 Å and 2 Sn at 2.75 and 3.37 Å. A site of S is empty, and around it Sn–Sn is 3.56, 3.73 and 3.77 Å, against 3.66 Å in the perfect sheet. A site of S is empty, and around it Sn–Sn is 3.79, 3.88 and 4.03 Å, against 3.66 Å in the perfect sheet. Those two sites are 3.66 Å apart, in one plane of atoms. Of the host's atoms, these have drawn apart: S–Sn from 2.56 to 3.08 Å and S–Sn from 2.56 to 3.27 Å. The sheet bends by 0.3 Å across the cell."}, {"higher_by_eV": {"HSE06": 0.37}, "net_spin_μB": 3, "structure": "One Sn lies 1.37 Å along the normal and 0.62 Å sideways from a site of Sn, with 4 S at 2.32, 2.37, 2.45 and 2.66 Å and 1 Nb at 2.88 Å. From it, that site's other neighbours are 1 S at 3.92 Å. One Nb lies 1.07 Å along the normal and 0.89 Å sideways from a site of Sn, with 4 S at 2.49, 2.55, 2.57 and 2.59 Å and 4 Sn at 2.88, 3.15, 3.28 and 3.46 Å. A site of S is empty, and around it Sn–Sn is 3.64 Å, against 3.66 Å in the perfect sheet. Those two sites are 2.55 Å apart. Of the host's atoms, these have drawn apart: S–Sn from 2.56 to 3.30 Å and S–Sn from 2.56 to 3.75 Å. The sheet bends by 0.3 Å across the cell."}]}, {"charge": 1, "method": "HSE06", "net_spin_μB": 2, "structure": "One Sn lies 1.44 Å along the normal and 0.51 Å sideways from a site of Sn, with 4 S at 2.35, 2.37, 2.40 and 2.51 Å and 1 Nb at 3.04 Å. From it, that site's other neighbours are 1 S at 3.88 Å. One Nb lies 0.53 Å inwards and 1.26 Å sideways from a site of S, with 4 S at 2.54, 2.56, 2.64 and 2.72 Å and 4 Sn at 2.76, 3.04, 3.25 and 3.36 Å. Those two sites are 2.56 Å apart. Of the host's atoms, these have drawn apart: S–Sn from 2.56 to 3.03 Å, S–Sn from 2.56 to 3.07 Å and S–Sn from 2.56 to 3.21 Å. The sheet bends by 0.3 Å across the cell.", "largest_moments_μB": ["Nb 1.68", "S 0.11", "S 0.06", "Sn 0.05"], "Bader_charges_e": ["Sn +1.57", "Nb +1.30"], "one_electron_levels_in_the_gap_eV": {"HSE06": ["0.44: up, filled, 66% on S, 22% on Sn, 12% on Nb", "0.48: up, filled, 61% on S, 20% on Sn, 19% on Nb", "1.00: up, filled, 63% on Nb, 31% on S, 6% on Sn", "1.07: up, filled, 63% on Nb, 31% on S, 6% on Sn", "0.50: down, filled, 71% on S, 23% on Sn, 6% on Nb", "0.73: down, filled, 56% on S, 27% on Sn, 17% on Nb"], "r²SCAN+rVV10 with spin–orbit coupling": ["0.38: filled", "0.44 (×2): filled", "0.65: filled", "0.87: filled", "1.05: filled"]}, "charge_correction_eV": 0.65, "nearest_atoms": ["Sn -1.12 0.05 -1.68", "Nb 0.66 0.41 0.75", "S -1.80 -0.56 0.66", "S -0.91 -2.19 -2.37", "S 0.90 1.29 -1.63", "S -2.91 1.60 -2.07", "Sn 1.23 -2.69 -0.03", "S -0.74 2.47 1.32", "S 2.53 2.27 1.42", "Sn 3.20 -0.08 -0.22", "Sn 1.05 3.68 0.07", "Sn -2.40 -2.93 -0.38", "Sn -4.51 0.40 -0.42", "S 3.04 -3.88 1.38", "S -0.77 -3.90 1.26", "S -4.35 -1.76 -1.64", "Sn -2.53 3.52 -0.18", "S 4.93 -0.89 1.41"], "next_states_found": [{"higher_by_eV": {"HSE06": 0.5}, "net_spin_μB": 0, "structure": "One Nb lies 0.32 Å outwards and 1.22 Å sideways from a site of S, with 2 S at 2.23 and 2.29 Å and 3 Sn at 2.72, 3.10 and 3.18 Å. Of the host's atoms, these have drawn apart: S–Sn from 2.56 to 3.13 Å, S–Sn from 2.56 to 3.17 Å and S–Sn from 2.56 to 3.46 Å. The sheet bends by 0.3 Å across the cell."}]}, {"charge": 0, "method": "HSE06", "net_spin_μB": 1, "structure": "One Sn lies 1.38 Å along the normal and 0.33 Å sideways from a site of Sn, with 3 S at 2.37, 2.41 and 2.49 Å and 1 Nb at 2.64 Å. From it, that site's other neighbours are 2 S at 2.95 and 3.71 Å. One Nb lies 0.60 Å inwards and 1.35 Å sideways from a site of S, with 4 S at 2.46, 2.61, 2.69 and 3.15 Å and 4 Sn at 2.64, 2.83, 3.21 and 3.42 Å. Those two sites are 2.56 Å apart. Of the host's atoms, these have drawn apart: S–Sn from 2.56 to 3.23 Å. The sheet bends by 0.3 Å across the cell.", "largest_moments_μB": ["Nb 0.93"], "Bader_charges_e": ["Sn +1.25", "Nb +1.22"], "one_electron_levels_in_the_gap_eV": {"HSE06": ["0.50: up, filled, 70% on S, 21% on Sn, 9% on Nb", "0.65: up, filled, 54% on S, 26% on Nb, 20% on Sn", "0.80: up, filled, 46% on S, 36% on Nb, 19% on Sn", "1.04: up, filled, 61% on Nb, 31% on S, 9% on Sn", "0.55: down, filled, 71% on S, 22% on Sn, 7% on Nb", "0.81: down, filled, 56% on S, 25% on Sn, 19% on Nb", "1.05: down, filled, 47% on S, 32% on Nb, 21% on Sn"], "r²SCAN+rVV10 with spin–orbit coupling": ["0.05 (×2): filled", "0.15: filled", "0.41: filled", "0.48: filled", "0.76: filled", "0.87: filled", "0.97: filled", "1.73 (×2): empty", "1.93: empty"]}, "nearest_atoms": ["Sn -0.56 0.74 -1.64", "Nb -0.10 -0.52 0.64", "S -0.39 2.06 1.00", "S 1.35 1.93 -2.39", "S -2.75 1.68 -2.00", "Sn 2.92 0.32 -0.07", "S -2.49 -0.64 1.22", "S -0.66 -1.75 -1.68", "Sn 1.57 -2.69 -0.07", "S -0.74 -3.51 1.38", "Sn -2.54 -2.77 -0.17", "Sn 1.31 3.54 -0.33", "S 4.86 -0.67 1.38", "Sn -2.40 3.54 -0.16", "Sn -4.30 0.40 -0.25", "S 3.21 -3.82 1.48", "S 3.04 2.64 1.27", "S -0.63 4.68 -1.55", "S 3.31 -1.86 -1.69"], "next_states_found": [{"higher_by_eV": {"HSE06": 0.07}, "net_spin_μB": 1, "structure": "One Nb lies 0.23 Å outwards and 1.33 Å sideways from a site of S, with 2 S at 2.36 Å and 3 Sn at 2.71 and 3.12 (×2) Å. Of the host's atoms, these have drawn apart: S–Sn from 2.56 to 3.16 Å (×2). The sheet bends by 0.3 Å across the cell."}, {"higher_by_eV": {"HSE06": 0.16}, "net_spin_μB": 3, "structure": "One Sn lies 1.41 Å along the normal and 0.53 Å sideways from a site of Sn, with 4 S at 2.38 (×2), 2.39 and 2.49 Å and 1 Nb at 3.05 Å. From it, that site's other neighbours are 1 S at 3.84 Å. One Nb lies 0.52 Å inwards and 1.25 Å sideways from a site of S, with 4 S at 2.54, 2.58 (×2) and 2.76 Å and 4 Sn at 2.75, 3.05, 3.25 and 3.35 Å. Those two sites are 2.56 Å apart. Of the host's atoms, these have drawn apart: S–Sn from 2.56 to 3.02 Å, S–Sn from 2.56 to 3.06 Å and S–Sn from 2.56 to 3.15 Å. The sheet bends by 0.3 Å across the cell."}]}, {"charge": -1, "method": "HSE06", "net_spin_μB": 2, "structure": "One Sn lies 1.11 Å along the normal and 0.17 Å sideways from a site of Sn, with 3 S at 2.44 (×2) and 2.49 Å and 1 Nb at 2.69 Å. From it, that site's other neighbours are 2 S at 3.21 and 3.35 Å. One Nb lies 0.05 Å outwards and 1.35 Å sideways from a site of S, with 2 S at 2.38 and 2.46 Å and 3 Sn at 2.69, 3.09 and 3.11 Å. Those two sites are 2.56 Å apart. Of the host's atoms, these have drawn apart: S–Sn from 2.56 to 3.09 Å. The sheet bends by 0.2 Å across the cell.", "largest_moments_μB": ["Nb 1.59", "S 0.06"], "Bader_charges_e": ["Sn +1.17", "Nb +1.11"], "one_electron_levels_in_the_gap_eV": {"HSE06": ["0.12 (×2): up, filled, 92% on S, 8% on Sn", "0.29: up, filled, 56% on S, 27% on Nb, 17% on Sn", "0.50: up, filled, 63% on S, 19% on Nb, 18% on Sn", "0.90: up, filled, 58% on S, 22% on Sn, 21% on Nb", "1.12: up, filled, 53% on Nb, 34% on S, 12% on Sn", "1.42: up, filled, 47% on Nb, 38% on S, 15% on Sn", "0.13: down, filled, 92% on S, 8% on Sn", "0.54: down, filled, 61% on S, 21% on Sn, 18% on Nb", "0.69: down, filled, 58% on S, 24% on Sn, 17% on Nb", "1.04: down, filled, 63% on S, 28% on Sn, 9% on Nb"], "r²SCAN+rVV10 with spin–orbit coupling": ["0.09 (×3): filled", "0.13 (×3): filled", "0.23: filled", "0.45: filled", "0.50: filled", "0.61: filled", "0.87: filled", "0.97: filled", "1.15: filled", "1.45: filled"]}, "charge_correction_eV": 0.54, "nearest_atoms": ["Sn -0.74 0.41 -1.29", "Nb -0.20 0.16 1.34", "S -2.45 -0.62 1.22", "Sn 0.91 -2.52 0.21", "Sn 2.58 0.43 0.02", "S -1.05 -1.86 -2.09", "S 1.05 1.84 -2.12", "S -0.73 2.56 1.29", "S -2.85 1.64 -1.77", "Sn -4.49 0.47 -0.14", "S 4.55 -0.56 1.52", "Sn -2.66 3.64 -0.12", "S 2.83 -1.70 -1.46", "S 2.79 -3.75 1.59", "Sn 0.99 3.65 -0.27", "Sn -2.64 -2.75 -0.27", "S 2.73 2.81 1.38", "S -1.13 -3.86 1.43"], "next_states_found": [{"higher_by_eV": {"HSE06": 0.08}, "net_spin_μB": 2, "structure": "One Sn lies 1.56 Å along the normal and 0.43 Å sideways from a site of Sn, with 3 S at 2.37, 2.42 and 2.54 Å and 1 Nb at 2.62 Å. From it, that site's other neighbours are 2 S at 3.08 and 3.83 Å. One Nb lies 0.75 Å along the normal and 0.79 Å sideways from a site of Sn, with 3 S at 2.48, 2.52 and 2.67 Å and 3 Sn at 2.62, 2.94 and 3.05 Å. A site of S is empty, and around it Sn–Sn is 3.40 Å, against 3.66 Å in the perfect sheet. Those two sites are 2.56 Å apart. Of the host's atoms, these have drawn apart: S–Sn from 2.56 to 3.45 Å. The sheet bends by 0.3 Å across the cell."}, {"higher_by_eV": {"HSE06": 0.16}, "net_spin_μB": 0, "structure": "One Nb lies 0.18 Å outwards and 1.37 Å sideways from a site of S, with 2 S at 2.36 Å and 3 Sn at 2.70 and 3.10 (×2) Å. Of the host's atoms, these have drawn apart: S–Sn from 2.56 to 3.21 Å (×2). The sheet bends by 0.3 Å across the cell. Its moments are opposed (a broken-symmetry state), so this isn't a true gap between multiplets."}]}, {"charge": -2, "method": "HSE06", "net_spin_μB": 3, "structure": "One Sn lies 1.15 Å along the normal and 0.16 Å sideways from a site of Sn, with 3 S at 2.45 (×2) and 2.51 Å and 1 Nb at 2.66 Å. From it, that site's other neighbours are 2 S at 3.39 Å. One Nb lies 1.44 Å from the sheet's middle plane, with 2 S at 2.47 Å and 3 Sn at 2.66 and 3.11 (×2) Å. A site of S is empty, and around it Sn–Sn is 3.38 Å, against 3.66 Å in the perfect sheet. Those two sites are 2.56 Å apart. Of the host's atoms, these have drawn apart: S–Sn from 2.56 to 3.10 Å (×2). The sheet bends by 0.2 Å across the cell.", "largest_moments_μB": ["Nb 2.14", "S 0.06", "S 0.06", "Sn 0.06", "Sn 0.06", "Sn 0.06"], "Bader_charges_e": ["Sn +1.08", "Nb +1.00"], "one_electron_levels_in_the_gap_eV": {"HSE06": ["0.12: up, filled, 92% on S, 8% on Sn", "0.19 (×2): up, filled, 92% on S, 8% on Sn", "0.51: up, filled, 65% on S, 19% on Sn, 16% on Nb", "0.65: up, filled, 54% on S, 24% on Nb, 22% on Sn", "0.96: up, filled, 60% on S, 23% on Sn, 17% on Nb", "1.47: up, filled, 63% on Nb, 25% on S, 12% on Sn", "1.79: up, filled, 55% on Nb, 33% on S, 12% on Sn", "1.87: up, filled, 43% on Nb, 39% on S, 19% on Sn", "0.13: down, filled, 92% on S, 8% on Sn", "0.20 (×2): down, filled, 92% on S, 8% on Sn", "0.72: down, filled, 70% on S, 22% on Sn, 7% on Nb", "0.98: down, filled, 49% on S, 28% on Sn, 23% on Nb", "1.17: down, filled, 64% on S, 29% on Sn, 6% on Nb"], "r²SCAN+rVV10 with spin–orbit coupling": ["0.09 (×2): filled", "0.15 (×4): filled", "0.26: filled", "0.43: filled", "0.56: filled", "0.60: filled", "0.93: filled", "1.00: filled", "1.30: filled", "1.62: filled", "1.77: filled"]}, "charge_correction_eV": 2.32, "nearest_atoms": ["Sn -0.72 0.42 -1.31", "Nb -0.25 0.14 1.29", "Sn 0.94 -2.49 0.15", "Sn 2.63 0.43 0.15", "S 1.09 1.85 -2.12", "S -1.06 -1.87 -2.12", "S -0.72 2.56 1.32", "S -2.58 -0.66 1.32", "S -2.86 1.65 -1.79", "Sn -2.61 3.61 -0.11", "Sn -4.43 0.45 -0.11", "S 2.90 -1.68 -1.45", "Sn 1.02 3.63 -0.26", "Sn -2.63 -2.69 -0.26", "S 2.82 -3.74 1.58", "S 4.65 -0.58 1.58", "S 2.77 2.88 1.43", "S -1.11 -3.84 1.43"], "next_states_found": [{"higher_by_eV": {"HSE06": 0.02}, "net_spin_μB": 1, "structure": "One Sn lies 1.54 Å along the normal and 0.53 Å sideways from a site of Sn, with 3 S at 2.36, 2.39 and 2.57 Å and 1 Nb at 2.67 Å. From it, that site's other neighbours are 2 S at 3.07 and 4.19 Å. One Nb lies 0.79 Å along the normal and 0.70 Å sideways from a site of Sn, with 3 S at 2.28, 2.49 and 2.58 Å and 3 Sn at 2.67, 2.98 and 3.13 Å. A site of S is empty, and around it Sn–Sn is 3.43 Å, against 3.66 Å in the perfect sheet. Those two sites are 2.56 Å apart. Of the host's atoms, these have drawn apart: S–Sn from 2.56 to 3.10 Å, S–Sn from 2.56 to 3.21 Å and S–Sn from 2.56 to 3.22 Å. The sheet bends by 0.4 Å across the cell."}, {"higher_by_eV": {"HSE06": 0.09}, "net_spin_μB": 1, "structure": "One Sn lies 1.13 Å along the normal and 0.19 Å sideways from a site of Sn, with 3 S at 2.43 (×2) and 2.49 Å and 1 Nb at 2.69 Å. From it, that site's other neighbours are 2 S at 3.26 Å. One Nb lies 1.39 Å sideways from a site of S, with 2 S at 2.35 Å and 3 Sn at 2.69 and 3.09 (×2) Å. Those two sites are 2.56 Å apart. Of the host's atoms, these have drawn apart: S–Sn from 2.56 to 3.03 Å and S–Sn from 2.56 to 3.04 Å. The sheet bends by 0.2 Å across the cell."}]}], "lowest_neutral_shapes_of_the_search": [{"method": "r²SCAN+rVV10, roughly, in the small cell", "above_the_lowest_eV": 0.0, "net_spin_μB": 1, "structure": "One Nb lies 0.25 Å outwards and 1.33 Å sideways from a site of S, with 2 S at 2.37 Å and 3 Sn at 2.71, 3.12 and 3.15 Å. Of the host's atoms, these have drawn apart: S–Sn from 2.57 to 3.18 Å (×2). The sheet bends by 0.2 Å across the cell."}, {"method": "r²SCAN+rVV10, roughly, in the small cell", "above_the_lowest_eV": 0.02, "net_spin_μB": 1, "structure": "One Sn lies 1.40 Å along the normal and 0.36 Å sideways from a site of Sn, with 3 S at 2.37, 2.41 and 2.50 Å and 1 Nb at 2.64 Å. From it, that site's other neighbours are 2 S at 3.02 and 3.83 Å. One Nb lies 0.91 Å along the normal and 0.91 Å sideways from a site of Sn, with 3 S at 2.44, 2.52 and 2.70 Å and 4 Sn at 2.64, 2.88, 3.17 and 3.49 Å. A site of S is empty, and around it Sn–Sn is 3.29 Å, against 3.66 Å in the perfect sheet. Those two sites are 2.57 Å apart. Of the host's atoms, these have drawn apart: S–Sn from 2.57 to 3.13 Å. The sheet bends by 0.2 Å across the cell."}, {"method": "r²SCAN+rVV10, roughly, in the small cell", "above_the_lowest_eV": 0.24, "net_spin_μB": 1, "structure": "One Nb lies 0.16 Å beyond the sheet's outer plane of atoms, bridging two atoms, with 2 S at 2.40 and 2.42 Å and 4 Sn at 2.78 (×2), 3.29 and 3.47 Å. A site of S is empty, and around it Sn–Sn is 3.44 (×2) and 3.46 Å, against 3.66 Å in the perfect sheet. Of the host's atoms, these have drawn apart: S–Sn from 2.57 to 3.08 Å and S–Sn from 2.57 to 3.10 Å. The sheet bends by 0.2 Å across the cell."}, {"method": "r²SCAN+rVV10, roughly, in the small cell", "above_the_lowest_eV": 0.38, "net_spin_μB": 3, "structure": "One Nb lies 0.29 Å beyond the sheet's outer plane of atoms, with 2 S at 2.38 and 2.45 Å and 3 Sn at 2.68, 3.17 and 3.63 Å. A site of S is empty, and around it Sn–Sn is 3.59 (×2) and 3.62 Å, against 3.66 Å in the perfect sheet. Of the host's atoms, these have drawn apart: S–Sn from 2.57 to 3.22 Å and S–Sn from 2.57 to 3.37 Å. The sheet bends by 0.2 Å across the cell."}], "the_same_neutral_atoms_as_another_defect": {"lower_by_eV": {"HSE06": 2.55, "r²SCAN+rVV10": 2.64}, "method": "HSE06", "net_spin_μB": 1, "structure": "One Nb lies 1.33 Å from the sheet's middle plane, in line with a site of S on the sheet's far side along the normal, with 3 S at 2.34 Å and 3 Sn at 2.78 Å. A site of S is empty, and around it Sn–Sn is 3.92 Å, against 3.66 Å in the perfect sheet. Of the host's atoms, these have drawn apart: S–Sn from 2.56 to 3.13 Å (×4) and S–Sn from 2.56 to 3.14 Å (×2)."}, "run_times": ["r²SCAN+rVV10 single point in our DFT code (36 atoms): 12 s on 4 vCPUs (AMD EPYC).", "r²SCAN+rVV10 rough relaxations of the search, up to eight in turn, in our DFT code, 23 runs (36 atoms): 63 to 1,417 s each on 4 vCPUs (AMD EPYC 9755).", "relaxations with a learned potential, and not DFT (36 atoms): 15 s on one shared H100.", "r²SCAN+rVV10 single point in our DFT code, 7 runs (108 atoms): 27 to 179 s each on 16 vCPUs (AMD EPYC, AMD EPYC 9755).", "r²SCAN+rVV10 relaxation in our DFT code, 22 runs (108 atoms): 137 to 722 s each on 16 vCPUs (AMD EPYC 9755, Intel Xeon 6975P-C, Intel Xeon Platinum 8488C).", "HSE06 single point in our DFT code (108 atoms): 14 s on one H100.", "HSE06 relaxation in our DFT code, 23 runs (108 atoms): 12 to 46 s each on one H100.", "r²SCAN+rVV10 search for a lower electronic state in our DFT code, 10 runs (108 atoms): 259 to 761 s each on 16 vCPUs (AMD EPYC 9755).", "HSE06 search for a lower electronic state in our DFT code, 10 runs (108 atoms): 28 to 79 s each on one H100.", "screened hybrid single point in our DFT code (108 atoms): 26 s on one H200.", "screened hybrid single point with a search for a lower electronic state in our DFT code, 5 runs (108 atoms): 80 to 106 s each on one H100.", "rev-vdW-DF2 single point in our DFT code (108 atoms): 23 s on 16 vCPUs (AMD EPYC).", "rev-vdW-DF2 relaxation with a search for a lower electronic state in our DFT code, 5 runs (108 atoms): 311 to 670 s each on 16 vCPUs (AMD EPYC 9755).", "r²SCAN+rVV10 spin–orbit single point in our DFT code (108 atoms): 13 s on one H200.", "r²SCAN+rVV10 spin–orbit single point with a search for a lower electronic state in our DFT code, 5 runs (108 atoms): 26 to 43 s each on one H100."]}